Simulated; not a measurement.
{"series": "H beside an impurity on one O site of amorphous Al₂O₃ (at O122) in a stack of amorphous Al₂O₃ on amorphous InGaZnO₄, by the impurity", "what_changes": "the impurity", "about": "These values are gathered from the members' own records, and the series may have further members that aren't given here. A pair of members is compared in the methods that have both. The methods disagree on it if two put it in opposite orders, each by more than any stated margin, and it's otherwise too close to tell if one is within that margin. Signs are counted likewise. A percentage is null where the mean size is within the margin. Agreement between methods doesn't show that they're right.", "quantities": [{"quantity": "the binding energy against the free atoms or radicals, in eV, with the Fermi level at mid-gap in amorphous InGaZnO₄", "methods_and_checks": ["Plane-wave PAW DFT, with waves that fade out about a cutoff of 510 eV and end at 561, the one k-point (¼, ¼, ¼) and 0.01 eV of Gaussian smearing. The meta-GGA r²SCAN and the screened hybrid HSE06 each relaxed all the atoms, at a fixed lattice. The learned potential PET-MAD proposed the forms. Each defect is in its lowest held charge, and a group such as OH is whole unless a note says otherwise. A layer's band edges are calculated apart, in the same functional on a k-mesh, and lined up by the potential at its inner atoms. They are the bulk material's, and lack a thin layer's confinement, though a monolayer's are those of the lone sheet. A crystal's have r²SCAN's shift from spin–orbit coupling, which nothing else has, and a glass's lie in the tails of its bands. Against 10 measured activation energies of H₂'s reaction with dangling bonds and of the H's loss, with zero-point terms, HSE06 was 0.35 eV off on average (16% of their size). That missed our marks, but beat predicting no change between like cases. The others' mean misses were: HISS 0.36 eV (17%), r²SCAN 0.39 eV (18%). At the Si and Ge of a channel, its barriers counted from H₂ in the gas were on average 0.33 eV too low (21%), and its energies to free an H atom 0.48 eV too high (18%). Some of the measured barriers count from H₂ dissolved in the oxide, which could move that first error by 0.1 eV (6%) either way. Those are all in Si, SiGe, SiC or SiO₂, and no other material's, passivant's or step's energy was checked. r²SCAN's anharmonic X–H stretches were on average 2.6% from 12 measured ones, some of them on free surfaces. That failed our check, as it did no better between like cases than predicting no change. Against 10 measured levels of dangling bonds at Si and SiC under SiO₂, HSE06 was 0.58 eV off on average (28% of the gap). That failed our check, as it did no better between like cases than predicting no change. On Si its +1/0 levels were on average 0.31 eV too low (28%), and its 0/−1 levels 0.13 eV too high (12%). On SiC those of a C adatom over a second-layer C, which may not be the measured centre, were 2.01 eV too high (62%). Against 46 measured levels of main-group defects in bulk crystals, placed in the middle of such stacks' channels, HSE06 gave a value for 43, and was 0.13 eV off on average (7% of the gap). That missed our marks, but beat predicting no change between like cases. Against 24 measured levels of transition metals placed likewise, HSE06 was 0.18 eV off on average (13% of the gap). That passed our check. Against 9 measured levels in insulators, which are less surely assigned, HSE06 gave a value for 7, and was 0.54 eV off on average (8% of the insulator's calculated gap), mostly too low. That missed our marks, but beat predicting no change between like cases. Against 36 measured valence offsets at insulators, HSE06 was 0.73 eV off on average (36% of their size), mostly too low. That missed our marks, but beat predicting no change between like cases. HSE06's isotropic hyperfine couplings were a median of 22% from 9 measured ones. That missed our marks, but beat predicting no change between like cases. For amorphous Al₂O₃ on amorphous InGaZnO₄, the HSE06 barrier for holes from amorphous InGaZnO₄ into amorphous Al₂O₃, as a mean over its interfaces, is 1.21 eV (127%) under one laboratory's measurement, and has the opposite sign, so which side's band edge is the higher is probably wrong here."], "members": [{"member": "C", "note": "At mid-gap HSE06 has the charge +6 when bare, and +5 with the passivant. In HSE06's charge +7 and +5 the passivant isn't bonded to C271, as it is in the rest. A level between the two sorts moves the passivant, which may have a barrier. Bare: In HSE06's charge +5 every held start rebonded, so that the defect left the site at which it was made, or spread into the glass. A level to a charge that stayed includes that rearrangement, which needn't be undone when the carrier returns. Bare: In HSE06 these atoms have left their sites in the clean stack, by up to 3.0 Å: in charge +6, In25, Al178, O225 and O229; in charge +4, C271, Zn47, Al178, O216 and O225; in charge +3 and +2, C271, Al178 and O225; in charge +1 and 0, C271 and Al178; in charge −1 and −2, Al178. The energies and levels of such a charge include that rearrangement. Bare: In HSE06's charge +4 and 0 the stack has rebonded well beyond the defect, and an atom over 5 Å away has moved by over 1 Å. Its energy and levels include that rearrangement. Bare: In HSE06 the far atoms' potential fits the model of charge +6, +5 and +4 poorly, so its correction is less sure. With the passivant: In HSE06 these atoms have left their sites in the clean stack, by up to 2.9 Å: in charge +7, C271, In25, O84, O130, Al178 and O225; in charge +5, C271, Zn47, O84, Al178, O216 and O225; in charge +4 and +3, O106, Al178 and O225; in charge +2 and +1, Al178 and O225; in charge 0 and −1, Al178. The energies and levels of such a charge include that rearrangement. With the passivant: In HSE06's charge +7, +5 and +4 the stack has rebonded well beyond the defect, and an atom over 5 Å away has moved by over 1 Å. Its energy and levels include that rearrangement. With the passivant: In HSE06 the far atoms' potential fits the model of charge +7 and +5 poorly, so its correction is less sure. ", "HSE06": 2.93, "HISS": 2.66, "r²SCAN": 2.99}, {"member": "N", "note": "At mid-gap HSE06 has the charge +5 when bare, and +5 with the passivant. In HSE06's charge +6, +5, +4, +3 and +2 the passivant isn't bonded to N271, as it is in the rest. A level between the two sorts moves the passivant, which may have a barrier. Bare: In HSE06 these atoms have left their sites in the clean stack, by up to 1.9 Å: in charge +5 and +4, O219; in charge +3 and +1, O225; in charge +2, Al157 and O225; in charge 0 and −1, Al157. The energies and levels of such a charge include that rearrangement. Bare: In charge +1 the atoms ended in different forms in HSE06 and r²SCAN, so part of their difference is one of structure. With the passivant: In HSE06 these atoms have left their sites in the clean stack, by up to 2.0 Å: in charge +6 and +5, O219; in charge +4, +3 and +2, O225. The energies and levels of such a charge include that rearrangement. With the passivant: In charge +1 the atoms ended in different forms in HSE06 and r²SCAN, so part of their difference is one of structure. With the passivant: In HSE06 the far atoms' potential fits the model of charge +5 poorly, so its correction is less sure. ", "r²SCAN": 3.92}]}, {"quantity": "the energy that passivation takes up, in eV, with atoms exchanged with their elements and the Fermi level at mid-gap in amorphous InGaZnO₄", "methods_and_checks": ["Plane-wave PAW DFT, with waves that fade out about a cutoff of 510 eV and end at 561, the one k-point (¼, ¼, ¼) and 0.01 eV of Gaussian smearing. The meta-GGA r²SCAN and the screened hybrid HSE06 each relaxed all the atoms, at a fixed lattice. The learned potential PET-MAD proposed the forms. Each defect is in its lowest held charge, and a group such as OH is whole unless a note says otherwise. A layer's band edges are calculated apart, in the same functional on a k-mesh, and lined up by the potential at its inner atoms. They are the bulk material's, and lack a thin layer's confinement, though a monolayer's are those of the lone sheet. A crystal's have r²SCAN's shift from spin–orbit coupling, which nothing else has, and a glass's lie in the tails of its bands. Against 10 measured activation energies of H₂'s reaction with dangling bonds and of the H's loss, with zero-point terms, HSE06 was 0.35 eV off on average (16% of their size). That missed our marks, but beat predicting no change between like cases. The others' mean misses were: HISS 0.36 eV (17%), r²SCAN 0.39 eV (18%). At the Si and Ge of a channel, its barriers counted from H₂ in the gas were on average 0.33 eV too low (21%), and its energies to free an H atom 0.48 eV too high (18%). Some of the measured barriers count from H₂ dissolved in the oxide, which could move that first error by 0.1 eV (6%) either way. Those are all in Si, SiGe, SiC or SiO₂, and no other material's, passivant's or step's energy was checked. r²SCAN's anharmonic X–H stretches were on average 2.6% from 12 measured ones, some of them on free surfaces. That failed our check, as it did no better between like cases than predicting no change. Against 10 measured levels of dangling bonds at Si and SiC under SiO₂, HSE06 was 0.58 eV off on average (28% of the gap). That failed our check, as it did no better between like cases than predicting no change. On Si its +1/0 levels were on average 0.31 eV too low (28%), and its 0/−1 levels 0.13 eV too high (12%). On SiC those of a C adatom over a second-layer C, which may not be the measured centre, were 2.01 eV too high (62%). Against 46 measured levels of main-group defects in bulk crystals, placed in the middle of such stacks' channels, HSE06 gave a value for 43, and was 0.13 eV off on average (7% of the gap). That missed our marks, but beat predicting no change between like cases. Against 24 measured levels of transition metals placed likewise, HSE06 was 0.18 eV off on average (13% of the gap). That passed our check. Against 9 measured levels in insulators, which are less surely assigned, HSE06 gave a value for 7, and was 0.54 eV off on average (8% of the insulator's calculated gap), mostly too low. That missed our marks, but beat predicting no change between like cases. Against 36 measured valence offsets at insulators, HSE06 was 0.73 eV off on average (36% of their size), mostly too low. That missed our marks, but beat predicting no change between like cases. HSE06's isotropic hyperfine couplings were a median of 22% from 9 measured ones. That missed our marks, but beat predicting no change between like cases. For amorphous Al₂O₃ on amorphous InGaZnO₄, the HSE06 barrier for holes from amorphous InGaZnO₄ into amorphous Al₂O₃, as a mean over its interfaces, is 1.21 eV (127%) under one laboratory's measurement, and has the opposite sign, so which side's band edge is the higher is probably wrong here."], "members": [{"member": "C", "note": "At mid-gap HSE06 has the charge +6 when bare, and +5 with the passivant. In HSE06's charge +7 and +5 the passivant isn't bonded to C271, as it is in the rest. A level between the two sorts moves the passivant, which may have a barrier. Bare: In HSE06's charge +5 every held start rebonded, so that the defect left the site at which it was made, or spread into the glass. A level to a charge that stayed includes that rearrangement, which needn't be undone when the carrier returns. Bare: In HSE06 these atoms have left their sites in the clean stack, by up to 3.0 Å: in charge +6, In25, Al178, O225 and O229; in charge +4, C271, Zn47, Al178, O216 and O225; in charge +3 and +2, C271, Al178 and O225; in charge +1 and 0, C271 and Al178; in charge −1 and −2, Al178. The energies and levels of such a charge include that rearrangement. Bare: In HSE06's charge +4 and 0 the stack has rebonded well beyond the defect, and an atom over 5 Å away has moved by over 1 Å. Its energy and levels include that rearrangement. Bare: In HSE06 the far atoms' potential fits the model of charge +6, +5 and +4 poorly, so its correction is less sure. With the passivant: In HSE06 these atoms have left their sites in the clean stack, by up to 2.9 Å: in charge +7, C271, In25, O84, O130, Al178 and O225; in charge +5, C271, Zn47, O84, Al178, O216 and O225; in charge +4 and +3, O106, Al178 and O225; in charge +2 and +1, Al178 and O225; in charge 0 and −1, Al178. The energies and levels of such a charge include that rearrangement. With the passivant: In HSE06's charge +7, +5 and +4 the stack has rebonded well beyond the defect, and an atom over 5 Å away has moved by over 1 Å. Its energy and levels include that rearrangement. With the passivant: In HSE06 the far atoms' potential fits the model of charge +7 and +5 poorly, so its correction is less sure. ", "HSE06": -0.67, "HISS": -0.4, "r²SCAN": -0.65}, {"member": "N", "note": "At mid-gap HSE06 has the charge +5 when bare, and +5 with the passivant. In HSE06's charge +6, +5, +4, +3 and +2 the passivant isn't bonded to N271, as it is in the rest. A level between the two sorts moves the passivant, which may have a barrier. Bare: In HSE06 these atoms have left their sites in the clean stack, by up to 1.9 Å: in charge +5 and +4, O219; in charge +3 and +1, O225; in charge +2, Al157 and O225; in charge 0 and −1, Al157. The energies and levels of such a charge include that rearrangement. Bare: In charge +1 the atoms ended in different forms in HSE06 and r²SCAN, so part of their difference is one of structure. With the passivant: In HSE06 these atoms have left their sites in the clean stack, by up to 2.0 Å: in charge +6 and +5, O219; in charge +4, +3 and +2, O225. The energies and levels of such a charge include that rearrangement. With the passivant: In charge +1 the atoms ended in different forms in HSE06 and r²SCAN, so part of their difference is one of structure. With the passivant: In HSE06 the far atoms' potential fits the model of charge +5 poorly, so its correction is less sure. ", "r²SCAN": -1.59}]}, {"quantity": "the level +5/+4 with the passivant, in eV over the valence edge of amorphous InGaZnO₄"}, {"quantity": "the level +4/+3 with the passivant, in eV over the valence edge of amorphous InGaZnO₄"}, {"quantity": "the level +3/+2 with the passivant, in eV over the valence edge of amorphous InGaZnO₄"}, {"quantity": "the level +2/+1 with the passivant, in eV over the valence edge of amorphous InGaZnO₄"}, {"quantity": "the level +1/0 with the passivant, in eV over the valence edge of amorphous InGaZnO₄"}]}